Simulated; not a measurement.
{"formula": "KCdZn2(BO3)2F", "space_group": "P-31c", "property": "effective masses", "method": {"name": "r²SCAN without spin–orbit coupling or phonons, as the bare bands' conductivity masses, averaged over each edge's carriers at 300 K", "program": "The DFT code and BoltzTraP2 26.3.1", "known_error": "We have no test on bands as narrow as its holes', whose masses depend strongly on the functional, and whose real carriers often hop as small polarons, while in our tests the electrons' masses of 12 semiconductors were 8% off HSE06's."}, "notes": ["A carrier's mass is the harmonic mean over directions.", "The distance to the next band is the least at one k-point, among the states within 0.1 eV of the edge.", "Coordinates of k are in the reciprocal axes of the conventional cell.", "The remaining notes are on the crystal's structure and ground state.", "The gap in r²SCAN is typically 20 to 30% too narrow, by our tests."], "structure": {"cell": {"a": 5.026, "c": 15.094}, "sites": [["K", "2a", 0, 0, 0.25], ["Cd", "2b", 0, 0, 0], ["Zn", "4f", "1/3", "2/3", 0.1165], ["B", "4f", "1/3", "2/3", 0.5953], ["O", "12i", 0.0671, 0.3856, 0.5956], ["F", "2c", "1/3", "2/3", 0.25]], "relaxed_in": "r²SCAN", "starting_structure": "a measured one from the Crystallography Open Database"}, "values": {"electron_mass_mₑ": 0.47, "electron_masses_by_direction_mₑ": {"in the ab plane": 0.44, "along c": 0.56}, "electron_density_of_states_mass_mₑ": 0.47, "effective_density_of_conduction_states_at_300_K_per_cm3": 8.1e+18, "conduction_bottom_at": "Γ", "distance_to_the_next_conduction_band_eV": 0.44, "hole_mass_mₑ": 3.6, "hole_masses_by_direction_mₑ": {"in the ab plane": 2.5, "along c": 37}, "hole_density_of_states_mass_mₑ": 11, "effective_density_of_valence_states_at_300_K_per_cm3": 9.6e+20, "valence_top_at": "near k = (0.62, −0.24, 0.33)", "distance_to_the_next_valence_band_eV": 0.0}, "ground_state": {"method": "r²SCAN", "program": "dft", "energy_above_hull_meV_per_atom": 0, "magnetic_order": "none"}, "run_times": {"this_property": ["r²SCAN single point with band energies, 6 runs (26 atoms, 48 k-points): from 8 s (bands at 26 k-points) to 34 s (bands at 320 k-points) on 16 vCPUs (AMD EPYC), summing to 2.0 min.", "BoltzTraP2, band interpolation and Boltzmann transport (26 atoms, 7 bands, 357 irreducible k-points): 16 s on 4 vCPUs (Intel Xeon).", "Together these used 34 vCPU-minutes."]}}